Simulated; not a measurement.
{"formula": "YInSe3", "space_group": "P3m1", "property": "band gap under pressure", "method": {"name": "r²SCAN+rVV10, from cells of slightly less and more volume with the shape and atoms relaxed, at 0 K", "program": "dft", "known_error": "In our tests of r²SCAN on nine mostly stiff crystals without moments, the gap's dE/d ln V was on average 1.0 eV from the measured one and its dE/dP 7 meV per GPa, though a soft crystal's error per GPa can be many times that."}, "notes": ["Its molecules, chains or layers are only weakly bound to one another, so the modulus, and any slope per GPa, is rough."], "caution": "The crystal's structure or ground state is in some doubt; see the notes after the results.", "structure": {"cell": {"a": 4.145, "c": 9.659}, "sites": [["Y", "1a", 0, 0, 0], ["In", "1b", "1/3", "2/3", 0.4369], ["Se", "1a", 0, 0, 0.5527], ["Se", "1b", "1/3", "2/3", 0.1744], ["Se", "1c", "2/3", "1/3", 0.8544]], "relaxed_in": "r²SCAN+rVV10", "starting_structure": "a calculated one from the Alexandria database"}, "values": {"gap_slope_with_pressure_meV_per_GPa": 104, "gap_slope_with_log_volume_eV": -3.52, "least_direct_gap_slope_with_log_volume_eV": -3.52, "hydrostatic_bulk_modulus_GPa": 33.9}, "ground_state": {"method": "r²SCAN+rVV10", "program": "dft", "energy_above_hull_meV_per_atom": 29, "band_gap_eV": 1.02, "magnetic_order": "none"}, "notes_on_the_results": {"notes": ["With 2% less and more volume (steps of 0.02 in ln V), and the shape and atoms relaxed, the pressure changes by +0.75 and −0.61 GPa, which is a bulk modulus of 33.9 GPa. Each 1% of volume changes a by 0.20% and c by 0.60%.", "The r²SCAN+rVV10 gap changes by +76 meV when squeezed and by −65 meV when stretched, so dE/d ln V is −3.52 eV and dE/dP is 104.0 meV per GPa.", "The gap stays direct, so the least direct gap has nearly the same slope.", "The remaining notes are on the crystal's structure and ground state.", "At its size, the gap in r²SCAN+rVV10 is typically 20 to 40% too narrow, by our tests, and can be under half the real one."]}, "run_times": {"this_property": ["r²SCAN+rVV10 relaxation in a fixed cell, 7 runs (5 atoms, 243 k-points): from 10 s (1 step) to 26 s (5 steps) on 4 vCPUs (AMD EPYC), summing to 1.9 min.", "r²SCAN+rVV10 single point with band energies, 3 runs (5 atoms, bands at 33 k-points): from 9 s (72 k-points) to 11 s (243 k-points) on 4 vCPUs (AMD EPYC), summing to 29 s.", "Together these used 9.7 vCPU-minutes."]}}